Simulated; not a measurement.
{"formula": "TlCoCl3", "space_group": "P6_3/mmc", "property": "Bader charges", "method": {"name": "r²SCAN+U (U = 2.3 eV on Co), with Bader's analysis of the density", "program": "our DFT code", "known_error": "In our tests on over 100 crystals, our DFT code's and VASP's mean charges of an element differed by 0.01 e in the median, and by about 0.3 e at most, in perchlorates, where our DFT code's match a calculation with all the electrons."}, "notes": ["A Bader charge is not an oxidation state: in a salt it's usually smaller, and in an alloy it also counts how the atoms share the space.", "Our own script averages the atoms' charges, and gives any maximum of the density on a bond between two like atoms of a non-metal or metalloid to those atoms.", "The values leave out spin–orbit coupling.", "The remaining notes are on the crystal's structure and ground state.", "A real form can lie above another if it is made at high pressure or temperature. DFT can also misrank two forms, as r²SCAN puts rutile above anatase, and hcp Co above bcc.", "In our tests on five chlorides and bromides, the gap in r²SCAN with a U was up to 1.5 eV too narrow.", "r²SCAN+U can choose the wrong magnetic order, or give one to a crystal that really has none."], "structure": {"cell": {"a": 6.941, "c": 5.931}, "sites": [["Tl", "2c", "1/3", "2/3", 0.25], ["Co", "2a", 0, 0, 0], ["Cl", "6h", 0.8379, 0.6758, 0.25]], "relaxed_in": "r²SCAN+U (U = 2.3 eV on Co)", "starting_structure": "a calculated one from the Materials Project"}, "values": {"mean_charges_e": {"Tl": 0.82, "Co": 1.25, "Cl": -0.69}, "mean_basin_volumes_Å3": {"Tl": 31.6, "Co": 10.3, "Cl": 27.3}}, "ground_state": {"method": "r²SCAN+U", "program": "our DFT code", "energy_above_hull_meV_per_atom": 14, "magnetic_order": "antiferromagnetic"}, "notes_on_the_results": {"notes": ["The remaining notes are on the crystal's structure and ground state.", "The crystal lies 14 meV per atom above another structure of this formula, one from the Materials Project in space group Pbca."]}, "run_times": {"this_property": ["Our DFT code, r²SCAN+U single point with Bader charges (20 atoms, 126 k-points, spin-polarised): 46 s on 16 vCPUs (AMD EPYC)."]}}